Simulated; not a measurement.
{"formula": "Hf2Rh2BiAs", "space_group": "Pm", "property": "Bader charges", "method": {"name": "r²SCAN, with Bader's analysis of the density", "program": "our DFT code", "known_error": "In our tests on over 100 crystals, our DFT code's and VASP's mean charges of an element differed by 0.01 e in the median, and by about 0.3 e at most, in perchlorates, where our DFT code's match a calculation with all the electrons."}, "notes": ["Sites are numbered by element in the order of the structure's list, and are given only where an element's atoms differ by 0.05 e or more.", "A Bader charge is not an oxidation state: in a salt it's usually smaller, and in an alloy it also counts how the atoms share the space.", "Our own script averages the atoms' charges, and gives any maximum of the density on a bond between two like atoms of a non-metal or metalloid to those atoms.", "The values leave out spin–orbit coupling.", "The remaining notes are on the crystal's structure and ground state.", "Without spin–orbit coupling, the gap in r²SCAN of a compound of Pb, Bi or Po can be far wider than the real one, as it is in PbTe and Bi₂Te₃."], "caution": "The crystal's structure or ground state is in some doubt; see the notes after the results.", "values": {"mean_charges_e": {"Hf": 1.71, "Rh": -1.23, "Bi": -0.31, "As": -0.65}, "charges_of_unlike_sites_e": {"Hf1": 1.7, "Hf2": 1.75, "Hf3": 1.73, "Hf4": 1.72, "Hf5": 1.71, "Hf6": 1.69, "Hf7": 1.67, "Hf8": 1.73, "Rh1": -1.17, "Rh2": -1.17, "Rh3": -1.23, "Rh4": -1.36, "Rh5": -1.28, "Rh6": -1.22, "Rh7": -1.22, "Rh8": -1.18}, "mean_basin_volumes_Å3": {"Hf": 14.8, "Rh": 21.1, "Bi": 26.3, "As": 22.2}}, "structure": {"cell": {"a": 10.767, "b": 4.39, "c": 10.796, "beta": 109.54}, "sites": [["Hf", "1a", 0, 0, 0], ["Hf", "1a", 0.2404, 0, 0.754], ["Hf", "1a", 0.4913, 0, 0.5082], ["Hf", "1a", 0.7489, 0, 0.271], ["Hf", "1b", 0.1207, 0.5, 0.394], ["Hf", "1b", 0.3736, 0.5, 0.1343], ["Hf", "1b", 0.6125, 0.5, 0.8761], ["Hf", "1b", 0.874, 0.5, 0.6321], ["Rh", "1a", 0.0004, 0, 0.7545], ["Rh", "1a", 0.2418, 0, 0.5146], ["Rh", "1a", 0.5043, 0, 0.268], ["Rh", "1a", 0.7442, 0, 0.0067], ["Rh", "1b", 0.1229, 0.5, 0.1221], ["Rh", "1b", 0.3608, 0.5, 0.8743], ["Rh", "1b", 0.6099, 0.5, 0.6242], ["Rh", "1b", 0.8735, 0.5, 0.3946], ["Bi", "1a", 0.2444, 0, 0.2596], ["Bi", "1a", 0.494, 0, 0.0091], ["Bi", "1a", 0.7444, 0, 0.7549], ["Bi", "1b", 0.8723, 0.5, 0.1355], ["As", "1a", 0.9959, 0, 0.5109], ["As", "1b", 0.1206, 0.5, 0.8794], ["As", "1b", 0.3672, 0.5, 0.6327], ["As", "1b", 0.6214, 0.5, 0.3865]], "relaxed_in": "r²SCAN", "starting_structure": "a calculated one from the Open Quantum Materials Database"}, "ground_state": {"method": "r²SCAN", "program": "our DFT code", "energy_above_hull_meV_per_atom": 32, "magnetic_order": "none"}, "notes_on_the_results": {"notes": ["The remaining notes are on the crystal's structure and ground state.", "The ground state's band edges weren't searched for again with spin–orbit coupling, so its gap with that may be too wide."]}, "run_times": {"this_property": ["Our DFT code, r²SCAN single point with Bader charges (24 atoms, 84 k-points): 69 s on 16 vCPUs (Intel Xeon)."]}}